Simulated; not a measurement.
{"formula": "YbF2", "space_group": "P4_2/mnm", "property": "band gap", "method": {"name": "HSE06, without phonons or spin–orbit coupling", "program": "dft", "known_error": "In our tests on two compounds of divalent ytterbium, HSE06's gap without spin–orbit coupling was 0.3 and 0.85 eV narrower than the measured one."}, "notes": ["HSE06 with spin–orbit coupling isn't set up here for magnets.", "Spin–orbit coupling, which is left out, may change this gap.", "The remaining notes are on the crystal's structure and ground state.", "r²SCAN binds trivalent Yb too weakly, by about 0.6 eV for each Yb atom beyond its usual error, and divalent YbCl₂ by 0.4, in our tests against measurement.", "r²SCAN can give a metal moments that are too large, or that the real one lacks, and can choose the wrong order."], "caution": "Some of these results are doubtful; see the notes after them.", "values": {"band_gap_eV": 1.41, "gap_type": "direct", "valence_top_at": "Γ", "conduction_bottom_at": "Γ", "least_direct_gap_eV": 1.41, "band_gap_with_spin_orbit_eV": null}, "structure": {"cell": {"a": 5.262, "c": 3.657}, "sites": [["Yb", "2a", 0, 0, 0], ["F", "4f", 0.3082, 0.3082, 0]], "relaxed_in": "r²SCAN", "starting_structure": "a calculated one from the Alexandria database"}, "ground_state": {"method": "r²SCAN", "program": "dft", "energy_above_hull_meV_per_atom": 102, "band_gap_eV": 0.0, "band_gap_with_spin_orbit_eV": 0.0, "magnetic_order": "ferromagnetic", "kind_of_order_is_decided_in_this_method": false}, "notes_on_the_results": {"notes": ["HSE06 loses the moments that r²SCAN has, so its result is for a state without any.", "The structure was relaxed as a metal's, since r²SCAN leaves it no gap.", "The remaining notes are on the crystal's structure and ground state.", "The crystal lies 102 meV per atom above another structure of this formula, one built by analogy with a form of CaF₂, in space group Fm-3m.", "The magnetic order is undecided, since no order with opposed spins was tried.", "r²SCAN puts ytterbium's filled 4f states too high, which often closes a gap, and then makes its magnetic order unreliable. In that functional the crystal's electrons nearly fill whole bands, so the real one may well be a semiconductor.", "Spin–orbit coupling takes the ground state's density of states at the Fermi level from 0.84 to 1.53 per eV per atom. So large a change may come from a sharp peak, and is then unreliable.", "Its moment on Yb probably comes from its 4f states lying too high, since divalent Yb has none."]}, "run_times": {"this_property": ["HSE06 single point with band energies, 2 runs (6 atoms, 200 k-points, spin-polarised): 89 s (bands at 5 k-points) and 3.4 min (bands at 10 k-points) on 16 vCPUs (AMD EPYC)."]}}